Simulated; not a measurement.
{"formula": "Gd3UO4Br4", "space_group": "Amm2", "property": "altermagnetism and spin splitting", "method": {"name": "r²SCAN+rVV10", "program": "dft", "known_error": "Its classing of a given order agreed with a second analysis for all 137 antiferromagnets in our tests, so it is as sure as the calculated order and structure."}, "notes": ["These values belong to the calculated collinear order, which may well not be the real one, and another order would have others.", "The values leave out spin–orbit coupling.", "The remaining notes are on the crystal's structure and ground state.", "A partly filled 5f shell has several states in r²SCAN, and a calculation can end in one that is up to 0.1 eV per atom above the lowest, with another gap and another ranking of the magnetic orders.", "The moments on uranium are the spins alone, without the orbital moment, which opposes the spin and is usually as large or larger. The real moments on uranium, and their order, may be quite different, or they may vanish.", "r²SCAN puts the filled 5f levels of uranium too high and the empty ones too low, so the real gap may be much wider than r²SCAN's, as it was by 1.5 to 2 eV in our tests of three dioxides.", "r²SCAN+rVV10 can choose the wrong magnetic order, or give one to a crystal that really has none."], "values": {"is_altermagnet": false, "largest_spin_moment_within_a_sphere_μB": 6.84}, "structure": {"cell": {"a": 3.917, "b": 7.865, "c": 15.756}, "sites": [["Gd", "2a", 0, 0, 0], ["Gd", "4e", 0.5, 0.2514, 0.1439], ["U", "2a", 0, 0, 0.4881], ["O", "2b", 0.5, 0, 0.0729], ["O", "2b", 0.5, 0, 0.57], ["O", "4d", 0, 0.2509, 0.5713], ["Br", "2a", 0, 0, 0.2463], ["Br", "2a", 0, 0, 0.7421], ["Br", "4e", 0.5, 0.2398, 0.8969]], "relaxed_in": "r²SCAN+rVV10", "starting_structure": "a calculated one, made by putting other elements into a structure from the Materials Project or the Crystallography Open Database and relaxing it with the learned potential PET-OMat"}, "ground_state": {"method": "r²SCAN+rVV10", "program": "dft", "energy_above_hull_meV_per_atom": 10, "magnetic_order": "antiferromagnetic"}, "notes_on_the_results": {"notes": ["In the calculated order, U spins are opposed in all of the U–U pairs at 3.92 Å. In the calculated order, Gd spins are opposed in half of the Gd1–Gd2 pairs at 3.59 Å and in all of the Gd2–Gd2 pairs at 3.92 Å. An element's sites are numbered as they come in the structure. The real crystal's pattern can be another.", "It isn't an altermagnet, since a translation takes one spin's atoms to the other's, which makes the two spins' bands the same at every k-point. None of the orders that were searched is one.", "The remaining notes are on the crystal's structure and ground state.", "In rougher runs, whose k-points may differ, another magnetic order lies only 3.2 meV per Gd or U atom above the one that is given, and has a gap in r²SCAN+rVV10 that is about 0.5 eV narrower."]}}